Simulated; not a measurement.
{"formula": "C7H7NO3", "space_group": "P-1", "property": "band gap under pressure", "method": {"name": "r²SCAN+rVV10, from cells of slightly less and more volume with the shape and atoms relaxed, at 0 K", "program": "dft", "known_error": "In our tests of r²SCAN on nine mostly stiff crystals without moments, the gap's dE/d ln V was on average 1.0 eV from the measured one and its dE/dP 7 meV per GPa, though a soft crystal's error per GPa can be many times that."}, "notes": ["Its molecules, chains or layers are only weakly bound to one another, so the modulus, and any slope per GPa, is rough.", "The remaining notes are on the crystal's structure and ground state.", "In a crystal of molecules, the gap in r²SCAN+rVV10 was typically 35 to 45% narrower than by G₀W₀ in our tests."], "caution": "Some of these results are doubtful; see the notes after them.", "values": {"gap_slope_with_pressure_meV_per_GPa": -110, "gap_slope_with_log_volume_eV": 1.29, "least_direct_gap_slope_with_log_volume_eV": 0.78, "hydrostatic_bulk_modulus_GPa": 11.8}, "structure": {"cell": {"a": 5.519, "b": 7.731, "c": 8.357, "alpha": 73.56, "beta": 82.41, "gamma": 89.11}, "sites": [["C", "2i", 0.0059, 0.2063, 0.2441], ["C", "2i", 0.0521, 0.5026, 0.7662], ["C", "2i", 0.0936, 0.3514, 0.2924], ["C", "2i", 0.1009, 0.0241, 0.2761], ["C", "2i", 0.1925, 0.7309, 0.8448], ["C", "2i", 0.3386, 0.8169, 0.9312], ["C", "2i", 0.4107, 0.8319, 0.3873], ["H", "2i", 0.043, 0.3662, 0.7574], ["H", "2i", 0.2457, 0.3506, 0.3612], ["H", "2i", 0.2873, 0.7281, 0.4738], ["H", "2i", 0.2968, 0.9581, 0.9233], ["H", "2i", 0.3454, 0.4694, 0.909], ["H", "2i", 0.4572, 0.7999, 0.2682], ["H", "2i", 0.4259, 0.1522, 0.5585], ["O", "2i", 0.0169, 0.9021, 0.2332], ["O", "2i", 0.2961, 0.0052, 0.3592], ["O", "2i", 0.5, 0.7394, 0.0119], ["N", "2i", 0.222, 0.5544, 0.8471]], "relaxed_in": "r²SCAN+rVV10", "starting_structure": "a measured one from the Crystallography Open Database"}, "ground_state": {"method": "r²SCAN+rVV10", "program": "dft", "energy_above_hull_meV_per_atom": 243, "band_gap_eV": 2.71, "magnetic_order": "none"}, "notes_on_the_results": {"notes": ["With 2% less and more volume (steps of 0.02 in ln V), and the shape and atoms relaxed, the pressure changes by +0.26 and −0.22 GPa, which is a bulk modulus of 11.8 GPa. Each 1% of volume changes a by 0.37%, b by 0.16% and c by 0.47%, and the angles too.", "The r²SCAN+rVV10 gap changes by −27 meV when squeezed and by +25 meV when stretched, so dE/d ln V is 1.29 eV and dE/dP is −109.9 meV per GPa.", "The least direct gap changes by −16 meV when squeezed and by +15 meV when stretched, so its dE/d ln V is 0.78 eV and its dE/dP is −65.9 meV per GPa.", "A slope of under 1 eV in the volume is within the method's error, so even its sign is unsure.", "The remaining notes are on the crystal's structure and ground state.", "Its volume ends 5% smaller than in the measured structure from which it began. The calculation leaves out thermal and zero-point expansion."]}, "run_times": {"this_property": ["r²SCAN+rVV10 relaxation in a fixed cell, 11 runs (36 atoms, 120 k-points): from 19 s (1 step) to 2.3 min (4 steps) on 16 vCPUs, summing to 10 min.", "r²SCAN+rVV10 single point with band energies, 3 runs (36 atoms, 36 k-points): from 11 s to 13 s (both of those: bands at 78 k-points) on 16 vCPUs (Intel Xeon), summing to 36 s.", "Together these used 2.9 vCPU-hours."]}}